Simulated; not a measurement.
{"formula": "HfRh4Ga3", "space_group": "P4/mmm", "property": "Bader charges", "method": {"name": "r²SCAN, with Bader's analysis of the density", "program": "our DFT code", "known_error": "In our tests on over 100 crystals, our DFT code's and VASP's mean charges of an element differed by 0.01 e in the median, and by about 0.3 e at most, in perchlorates, where our DFT code's match a calculation with all the electrons."}, "notes": ["Sites are numbered by element in the order of the structure's list, and are given only where an element's atoms differ by 0.05 e or more.", "A Bader charge is not an oxidation state: in a salt it's usually smaller, and in an alloy it also counts how the atoms share the space.", "Our own script averages the atoms' charges, and gives any maximum of the density on a bond between two like atoms of a non-metal or metalloid to those atoms.", "Electrons between the atoms, as in an electride, count as an atom's unless the density has a maximum there.", "The values leave out spin–orbit coupling."], "values": {"mean_charges_e": {"Hf": 1.76, "Rh": -0.82, "Ga": 0.51}, "charges_of_unlike_sites_e": {"Ga1": 0.6, "Ga2": 0.3, "Ga3": 0.62}, "mean_basin_volumes_Å3": {"Hf": 11.9, "Rh": 17.1, "Ga": 11.7}}, "structure": {"cell": {"a": 4.189, "c": 6.569}, "sites": [["Hf", "1a", 0, 0, 0], ["Rh", "4i", 0, 0.5, 0.2644], ["Ga", "1b", 0, 0, 0.5], ["Ga", "1c", 0.5, 0.5, 0], ["Ga", "1d", 0.5, 0.5, 0.5]], "relaxed_in": "r²SCAN", "starting_structure": "a calculated one from the Alexandria database"}, "ground_state": {"method": "r²SCAN", "program": "our DFT code", "energy_above_hull_meV_per_atom": 2, "magnetic_order": "none"}, "run_times": {"this_property": ["Our DFT code, r²SCAN single point with Bader charges (8 atoms, 720 k-points): 25 s on 4 vCPUs (AMD EPYC)."]}}